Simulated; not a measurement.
{"formula": "TlPdTeO6", "space_group": "P-31c", "property": "relaxed structure and formation energy", "method": {"name": "r²SCAN", "program": "our DFT code", "known_error": "On oxides and halides in our tests, it missed measured formation enthalpies by 0.07 eV per atom and volumes by 1% on average. Its competing phases and elements may have used any of our builds. Put on one zero, their energies agreed within 0.13 meV per atom in nine of ten, but about one magnetic run in fifty ended in another state."}, "notes": ["A learned potential took the relaxation's first steps, and DFT finished it. No distortion of lower symmetry was looked for, except any that an order of spins or orbitals brings, so the crystal may be unstable against one.", "The values with spin–orbit coupling rest on a further run, with no atom moved. All the others leave it out. In our tests on six compounds, our DFT code and VASP differed by 0.01 eV per atom on average in the coupling's effect on the formation energy.", "The hull is built from a list of measured and predicted phases of these elements, in the same method. Most of those were relaxed by a learned potential and then loosely by DFT, which in a few left the potential's cell as it was.", "In our tests the cohesive energies of 22 transition metals missed by 0.4 eV per atom on average, and a compound carries its elements' errors in proportion.", "Without spin–orbit coupling, which lowers free atoms of Tl, Pb, Bi and Po, the cohesive energy is too high.", "The states at the Fermi level are averaged over about 0.1 eV.", "Our list of phases has no other structure of this formula, so none was compared."], "structure": {"cell": {"a": 5.243, "c": 9.914}, "sites": [["Tl", "2b", 0, 0, 0], ["Pd", "2c", "1/3", "2/3", 0.25], ["Te", "2d", "2/3", "1/3", 0.25], ["O", "12i", 0.0103, 0.3712, 0.6408]], "relaxed_in": "r²SCAN", "before_relaxation": {"source": "a calculated one from the Alexandria database", "space_group": "P-31c", "cell": {"a": 5.313, "c": 10.183}, "sites": [["Tl", "2b", 0, 0, 0], ["Pd", "2c", "1/3", "2/3", 0.25], ["Te", "2d", "2/3", "1/3", 0.25], ["O", "12i", 0.009, 0.3736, 0.6414]]}}, "values": {"formation_energy_eV_per_atom": -0.8, "energy_above_hull_meV_per_atom": 36, "cohesive_energy_eV_per_atom": 3.63, "band_gap_eV": 0.0, "states_at_fermi_level_per_eV_per_atom": 0.39, "unenhanced_sommerfeld_coefficient_mJ_per_K2_per_mol_of_atoms": 0.93, "density_g_per_cm3": 7.52, "volume_Å3_per_atom": 13.11, "magnetic_order": "none", "formation_energy_with_spin_orbit_eV_per_atom": -0.779, "band_gap_with_spin_orbit_eV": 0.0, "states_at_fermi_level_with_spin_orbit_per_eV_per_atom": 0.39, "dimensions_of_bonding": 3, "is_polar": false, "nearest_neighbours_Å": {"Te–O": 1.95, "Pd–O": 2.02, "Tl–O": 2.37}, "neighbours": {"Tl": "6 O at 2.37 Å [TlO₆ octahedron]", "Pd": "6 O at 2.02 Å [PdO₆ octahedron, angles 79 to 94°]", "Te": "6 O at 1.95 Å [TeO₆ octahedron, angles 83 to 93°]", "O": "1 Te at 1.95 Å, 1 Pd at 2.02 Å (Te–O–Pd 99°) and 1 Tl at 2.37 Å"}, "shortest_distances_of_other_pairs_Å": {"Tl–Pd": 3.91}, "lowest_mixture_of_other_formulas": [{"formula": "TeO3", "space_group": "R-3c", "share_of_atoms": 0.381, "formation_energy_eV_per_atom": -0.932, "structure_is_from": "the Materials Project"}, {"formula": "Tl2Pd2O7", "space_group": "Fd-3m", "share_of_atoms": 0.349, "formation_energy_eV_per_atom": -0.725, "structure_is_by_analogy": true}, {"formula": "Tl2TeO6", "space_group": "P321", "share_of_atoms": 0.143, "formation_energy_eV_per_atom": -0.948, "structure_is_from": "the Materials Project"}, {"formula": "TlPd3O4", "space_group": "Fm-3m", "share_of_atoms": 0.127, "formation_energy_eV_per_atom": -0.727, "structure_is_from": "the Materials Project"}], "energy_above_that_mixture_meV_per_atom": 36}, "notes_on_the_results": {"notes": ["Through its 6 O, Tl shares corners with 6 Pd and 6 Te. Through its 6 O, Pd shares edges with 3 Te, and corners with 6 Tl. Through its 6 O, Te shares edges with 3 Pd, and corners with 6 Tl.", "The formation energy is relative to hcp Tl, fcc Pd (ferromagnetic in r²SCAN, unlike the real metal; the moments lower that metal by about 10 meV per Pd atom), trigonal Te and O₂ molecules.", "No lower state came from starting with parallel or opposed spins. The relaxation ended with a net 0.22 μB in its cell of 18 atoms, which counts as only a trace, so the final run had no spin."]}, "run_times": {"relaxation_and_ground_state": ["The learned potential PET-MAD, first guess at the structure, which DFT may not use (18 atoms): 12 s on 4 vCPUs (AMD EPYC).", "Our DFT code, r²SCAN single point, 8 runs (18 atoms): from 13 s (75 k-points, light settings) to 40 s (75 k-points, spin-polarised, light settings) on 4 vCPUs (Intel Xeon), summing to 3.0 min.", "Our DFT code, r²SCAN single point, 4 runs: from 6 s (36 atoms, 48 k-points, spin-polarised, light settings) to 23 s (18 atoms, 500 k-points) on 16 vCPUs, summing to 70 s.", "Our DFT code, r²SCAN relaxation, 2 runs (18 atoms, 196 k-points, spin-polarised, 7 steps): 35 to 75 s each on 16 vCPUs (Intel Xeon).", "Our DFT code, r²SCAN single point with band energies (18 atoms, 256 k-points, bands at 144 k-points): 9 s on 16 vCPUs (AMD EPYC).", "Our DFT code, r²SCAN single point with density of states (18 atoms, 75 k-points, 600-point k-mesh for the density of states): 13 s on 16 vCPUs (Intel Xeon).", "Our DFT code, r²SCAN+SOC single point with density of states (18 atoms, 75 k-points, 600-point k-mesh for the density of states): 23 s on 16 vCPUs (Intel Xeon).", "Together these used 73 vCPU-minutes."]}}